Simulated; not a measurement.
{"material": "Pm-3m YPd₃(100) on I4/m Nb₅Te₄(110)", "family": "joints between two conductors", "design": {"substrate": "Nb5Te4", "film": "YPd3", "fit": 1}, "method": "One abrupt interface between two stoichiometric slabs in vacuum, at 0 K, with the film strained to the substrate. Indices are on the axes of each space group's standard setting. Each crystal was relaxed beforehand in r²SCAN+rVV10 in VASP. The learned potential PET-MAD ranked its faces and endings, and with D3 chose the arrangement, and but for magnetic metals and some other magnets set the film's thinning and inner displacements and each slab's far face, which DFT holds as they are. r²SCAN+rVV10 in our DFT code (PAW, 480 eV, dipole correction) relaxed up to 6 Å on each side of the interface, and the same atoms of each slab alone, for up to three pairs of endings. The values are those of the pair with the highest work of separation less the cost of its two cuts, which is the potential's less what the bare slabs gain in DFT.", "check_against_measurements": {"summary": "The works were compared with published values for 30 pairs. The 6 pairs of solid elements, whose values rest on estimated surface energies, were 0.27 J/m² off (root mean square), but the 24 of a metal on a carbide, nitride or boride, mostly measured as liquid drops and then raised by 28% (the median by which the solid metals' calculated surface energies exceed their liquids' measured surface tensions), were 1.3 J/m² too high on average, and their differences hardly beat predicting none (1.15 against 1.26 J/m²). The work functions of 41 faces, nearly all of elements, were 0.31 eV off, and 0.11 eV too low on average. Works between other compounds, and the distance, are unchecked. About a fifth of the library was added after this comparison: most of its magnets, ordered alloys and semimetals, every crystal of over 24 atoms, and those with Pr, Nd or a noble gas.", "properties": {"work of separation": {"bar": "missed, with an error in a change of 1.18 J/m², against a bar of 0.45 and 1.44 for predicting no change", "least_change_taken_as_resolved": "1.45 J/m²"}, "contact potential": {"bar": "missed, with an error in a change of 0.41 eV, against a bar of 0.30 and 0.82 for predicting no change", "least_change_taken_as_resolved": "0.45 eV"}}}, "warnings": ["Nothing tests how far the two crystals would react in time, or whether this interface could be grown. Other faces, endings or oxygen contents can give very different values."], "substrate": {"formula": "Nb5Te4", "space_group": "I4/m", "lattice_lengths_A": [10.336, 10.336, 3.685], "face": "(110)", "cells_in_the_ending": 1, "outer_planes_before_relaxing": "NbTe, Te at 0.9 Å, Nb at 2.0 Å, Nb at 2.5 Å", "on_the_relaxed_bare_face": "each element's outermost atom lies at a depth of 0.0 Å for Te and 0.7 Å for Nb", "bare_work_function_eV": 3.9}, "film": {"formula": "YPd3", "space_group": "Pm-3m", "lattice_lengths_A": [4.083, 4.083, 4.083], "face": "(100)", "cells_in_the_ending": 1, "outer_planes_before_relaxing": "Pd₂, YPd at 2.0 Å", "on_the_relaxed_bare_face": "each element's outermost atom lies at a depth of 0.0 Å for Pd and 1.9 Å for Y", "note": "The lattice lengths are the unstrained crystal's, and the bare levels the strained film's.", "bare_work_function_eV": 4.78}, "fit": "8 cells of YPd₃(100) on 5 of Nb₅Te₄(110), with [012] along [1-13], in 134.7 Å² and 186 atoms; the film is strained by +0.9% and +0.1% in the plane and −0.5% along its normal", "values": {"work_of_separation_J_per_m2": 1.86, "shortest_distance_across_A": 2.49, "contact_potential_eV": 0.88}, "standard_errors": {}, "definitions": {"work_of_separation_J_per_m2": "The energy to part the interface into two relaxed slabs, with the film still strained.", "shortest_distance_across_A": "The shortest distance between an atom of the substrate and one of the film.", "contact_potential_eV": "The film's work function less the substrate's, on the bare faces that join."}, "search": ["the learned potential PET-MAD, with D3's dispersion, relaxed 32 placings of 2 pairs of endings, and has a work of separation of 2.19 J/m² for this one", "Nb₅Te₄ ends, before relaxing and in one cell of its face, in NbTe, Te at 0.9 Å, Nb at 2.0 Å, Nb at 2.5 Å", "YPd₃ ends, before relaxing and in one cell of its face, in Pd₂, YPd at 2.0 Å"], "other_endings": ["in the same DFT with YPd₃ ending in YPd, Pd₂ at 2.0 Å, which ranks 0.45 J/m² behind: contact potential −0.27 eV and work of separation 1.42 J/m², with a bare work function of 3.63 eV for YPd₃ and Pd–Te nearest across (its joined cell's furthest atom, of Te, moved 0.61 Å)"], "bonding": "shortest distance across 2.49 Å (Pd–Te, the film's atom first); contacts within 1.17 times their covalent radii and 0.7 Å of both atoms' shortest: Pd–Te 14.9 per nm² at 2.49–3.21 Å, Pd–Nb 8.9 per nm² at 2.56–3.22 Å", "structure": {"cell_A": [[5.527, 7.309, 0.0], [-12.896, 7.309, 0.0], [0.0, 0.0, 38.4]], "symbols": "Te Nb Te Nb Nb Nb Te Nb Te Te Nb Te Nb Nb Nb Te Nb Te Te Nb Te Nb Nb Nb Te Nb Te Te Nb Te Nb Nb Nb Te Nb Te Te Nb Te Nb Nb Nb Te Nb Te Te Nb Te Nb Nb Nb Te Nb Te Te Nb Te Nb Nb Nb Te Nb Te Te Nb Te Nb Nb Nb Te Nb Te Te Nb Te Nb Nb Nb Te Nb Te Te Nb Te Nb Nb Nb Te Nb Te Y Pd Pd Pd Y Pd Pd Pd Y Pd Pd Pd Y Pd Pd Pd Y Pd Pd Pd Y Pd Pd Pd Y Pd Pd Pd Y Pd Pd Pd Y Pd Pd Pd Y Pd Pd Pd Y Pd Pd Pd Y Pd Pd Pd Y Pd Pd Pd Y Pd Pd Pd Y Pd Pd Pd Y Pd Pd Pd Y Pd Pd Pd Y Pd Pd Pd Y Pd Pd Pd Y Pd Pd Pd Y Pd Pd Pd Y Pd Pd Pd Y Pd Pd Pd Y Pd Pd Pd", "substrate_atoms": 90, "positions_from_the_learned_potential_A": [[-7.37, 8.97, 6.95], [-7.37, 14.24, 7.65], [-5.53, 12.12, 7.71], [-5.53, 9.66, 9.07], [-7.37, 7.41, 9.59], [-7.37, 12.41, 9.93], [-7.37, 9.9, 11.23], [-5.53, 7.81, 11.74], [-5.53, 12.98, 12.02], [-5.53, 8.95, 14.27], [-11.05, 6.81, 14.55], [-7.35, 12.02, 14.95], [-7.33, 9.54, 16.31], [-9.21, 7.22, 16.75], [-5.59, 12.21, 17.16], [-5.58, 9.72, 18.58], [-7.54, 7.66, 18.96], [-7.28, 12.91, 19.27], [-3.68, 8.97, 6.95], [-9.21, 6.93, 7.65], [-7.37, 4.81, 7.71], [-1.84, 9.66, 9.07], [-3.68, 7.41, 9.59], [-3.68, 12.41, 9.93], [-3.68, 9.9, 11.23], [-1.84, 7.81, 11.74], [-7.37, 5.67, 12.02], [-1.84, 8.95, 14.27], [-7.37, 6.81, 14.55], [-3.7, 12.02, 15.05], [-3.68, 9.49, 16.36], [-5.61, 7.25, 16.72], [-7.36, 4.85, 17.14], [-1.79, 9.71, 18.62], [-3.7, 7.65, 18.79], [-9.23, 5.4, 19.18], [-0.0, 8.97, 6.95], [-5.53, 6.93, 7.65], [-3.69, 4.81, 7.71], [-3.69, 2.36, 9.07], [-0.0, 7.41, 9.59], [-5.53, 5.1, 9.93], [0.0, 9.9, 11.23], [1.84, 7.81, 11.74], [-3.68, 5.67, 12.02], [1.84, 8.95, 14.27], [-3.68, 6.81, 14.55], [-5.52, 4.72, 15.03], [-0.0, 9.53, 16.33], [-1.77, 7.25, 16.74], [-3.66, 4.98, 17.15], [-3.67, 2.51, 18.53], [0.18, 7.67, 19.05], [-5.61, 5.59, 19.15], [-11.05, 8.97, 6.95], [1.84, 6.93, 7.65], [-9.21, 12.12, 7.71], [-9.21, 9.66, 9.07], [-11.05, 7.41, 9.59], [1.84, 5.1, 9.93], [1.84, 2.59, 11.23], [-9.21, 7.81, 11.74], [3.68, 5.67, 12.02], [-9.21, 8.95, 14.27], [3.68, 6.81, 14.55], [1.85, 4.74, 15.1], [-11.09, 9.48, 16.31], [-7.34, 14.56, 16.73], [-9.05, 12.3, 17.15], [-9.2, 9.83, 18.42], [-10.97, 7.71, 18.91], [1.86, 5.38, 19.02], [-1.84, 1.66, 6.95], [-1.84, 6.93, 7.65], [-0.0, 4.81, 7.71], [-0.0, 2.36, 9.07], [3.68, 7.41, 9.59], [-1.84, 5.1, 9.93], [-1.84, 2.59, 11.23], [-0.0, 0.5, 11.74], [-0.0, 5.67, 12.02], [-0.0, 1.64, 14.27], [0.0, 6.81, 14.55], [-1.86, 4.71, 14.99], [-1.84, 2.21, 16.33], [1.82, 7.26, 16.75], [-0.11, 4.9, 17.14], [-0.01, 2.43, 18.56], [3.62, 7.64, 18.86], [-1.83, 5.54, 19.2], [-11.24, 8.59, 31.45], [2.58, 4.02, 31.21], [-9.4, 9.51, 29.38], [0.73, 3.11, 29.38], [-11.24, 8.59, 27.32], [2.57, 4.03, 27.33], [-9.4, 9.5, 25.3], [0.73, 3.09, 25.31], [-11.22, 8.63, 23.22], [2.54, 4.0, 23.31], [-9.29, 9.31, 21.02], [0.84, 3.09, 21.15], [-0.19, 4.94, 31.45], [0.73, 7.68, 31.21], [1.66, 5.85, 29.38], [-1.11, 6.77, 29.38], [-0.19, 4.94, 27.32], [0.73, 7.68, 27.33], [1.65, 5.85, 25.3], [-1.11, 6.77, 25.32], [-0.23, 4.87, 23.28], [0.69, 7.7, 23.34], [1.53, 5.98, 21.43], [-1.16, 6.86, 21.35], [3.5, 6.77, 31.45], [-1.11, 2.2, 31.21], [-0.19, 0.37, 29.38], [2.58, 8.59, 29.38], [3.49, 6.76, 27.32], [-1.11, 2.2, 27.33], [-0.18, 0.36, 25.29], [2.59, 8.58, 25.31], [3.51, 6.78, 23.26], [-1.1, 2.14, 23.23], [-0.21, 0.41, 21.1], [2.47, 8.59, 21.13], [-5.71, 6.77, 31.45], [-4.79, 9.51, 31.21], [-3.87, 7.68, 29.38], [-6.63, 8.59, 29.38], [-5.72, 6.76, 27.32], [-4.8, 9.51, 27.33], [-3.87, 7.7, 25.32], [-6.64, 8.62, 25.31], [-5.73, 6.77, 23.35], [-4.81, 9.54, 23.29], [-3.85, 7.7, 21.37], [-6.5, 8.59, 21.21], [-2.03, 8.59, 31.45], [-6.64, 4.02, 31.21], [-0.19, 9.51, 29.38], [-2.95, 10.42, 29.38], [-2.03, 8.59, 27.32], [-6.64, 4.03, 27.33], [-0.19, 9.52, 25.34], [-2.96, 10.44, 25.33], [-2.03, 8.68, 23.31], [-6.63, 4.04, 23.3], [-0.22, 9.53, 21.19], [-2.97, 10.4, 21.18], [-3.87, 3.11, 31.45], [-2.95, 5.85, 31.21], [-2.03, 4.02, 29.38], [-4.79, 4.94, 29.38], [-3.88, 3.11, 27.32], [-2.95, 5.85, 27.33], [-2.02, 3.99, 25.32], [-4.79, 4.93, 25.32], [-3.86, 3.06, 23.31], [-2.93, 5.85, 23.38], [-1.97, 3.89, 21.29], [-4.67, 4.95, 21.45], [-7.56, 10.42, 31.45], [-6.64, 13.16, 31.21], [-5.71, 11.33, 29.38], [-8.48, 12.25, 29.38], [-7.56, 10.42, 27.32], [-6.64, 13.16, 27.33], [-5.73, 11.34, 25.3], [-8.48, 12.24, 25.29], [-7.58, 10.41, 23.23], [-6.65, 13.17, 23.26], [-5.78, 11.3, 21.2], [-8.72, 12.13, 21.29], [-3.87, 12.25, 31.45], [-8.48, 7.68, 31.21], [-7.56, 5.85, 29.38], [-10.32, 6.77, 29.38], [-3.88, 12.25, 27.32], [-8.48, 7.68, 27.33], [-7.58, 5.86, 25.31], [-10.32, 6.77, 25.27], [-3.86, 12.2, 23.28], [-8.47, 7.69, 23.26], [-7.47, 5.87, 21.29], [-10.31, 6.73, 21.32]], "relaxed_positions_A": [[-7.37, 8.97, 6.95], [-7.37, 14.24, 7.65], [-5.53, 12.12, 7.71], [-5.53, 9.66, 9.07], [-7.37, 7.41, 9.59], [-7.37, 12.41, 9.93], [-7.37, 9.9, 11.23], [-5.53, 7.81, 11.74], [-5.53, 12.98, 12.02], [-5.53, 8.95, 14.27], [-11.05, 6.81, 14.55], [-7.35, 12.02, 14.99], [-7.38, 9.54, 16.31], [-9.23, 7.19, 16.75], [-5.65, 12.22, 17.21], [-5.63, 9.69, 18.57], [-7.69, 7.67, 19.0], [-7.27, 12.99, 19.35], [-3.68, 8.97, 6.95], [-9.21, 6.93, 7.65], [-7.37, 4.81, 7.71], [-1.84, 9.66, 9.07], [-3.68, 7.41, 9.59], [-3.68, 12.41, 9.93], [-3.68, 9.9, 11.23], [-1.84, 7.81, 11.74], [-7.37, 5.67, 12.02], [-1.84, 8.95, 14.27], [-7.37, 6.81, 14.55], [-3.7, 12.02, 15.11], [-3.66, 9.48, 16.39], [-5.6, 7.25, 16.75], [-7.34, 4.87, 17.17], [-1.75, 9.74, 18.63], [-3.66, 7.72, 18.83], [-9.23, 5.32, 19.24], [-0.0, 8.97, 6.95], [-5.53, 6.93, 7.65], [-3.69, 4.81, 7.71], [-3.69, 2.36, 9.07], [0.0, 7.41, 9.59], [-5.53, 5.1, 9.93], [0.0, 9.9, 11.23], [1.84, 7.81, 11.74], [-3.68, 5.67, 12.02], [1.84, 8.95, 14.27], [-3.68, 6.81, 14.55], [-5.51, 4.74, 15.08], [-0.0, 9.54, 16.32], [-1.77, 7.26, 16.77], [-3.65, 5.01, 17.23], [-3.68, 2.54, 18.52], [0.23, 7.69, 19.08], [-5.61, 5.66, 19.19], [-11.05, 8.97, 6.95], [1.84, 6.93, 7.65], [-9.21, 12.12, 7.71], [-9.21, 9.66, 9.07], [-11.05, 7.41, 9.59], [1.84, 5.1, 9.93], [1.84, 2.59, 11.23], [-9.21, 7.81, 11.74], [3.68, 5.67, 12.02], [-9.21, 8.95, 14.27], [3.68, 6.81, 14.55], [1.86, 4.74, 15.17], [-11.05, 9.48, 16.32], [-7.34, 14.56, 16.74], [-9.01, 12.33, 17.21], [-9.2, 9.9, 18.46], [-10.86, 7.75, 18.93], [1.85, 5.38, 19.04], [-1.84, 1.66, 6.95], [-1.84, 6.93, 7.65], [-0.0, 4.81, 7.71], [-0.0, 2.36, 9.07], [3.68, 7.41, 9.59], [-1.84, 5.1, 9.93], [-1.84, 2.59, 11.23], [0.0, 0.5, 11.74], [0.0, 5.67, 12.02], [0.0, 1.64, 14.27], [0.0, 6.81, 14.55], [-1.87, 4.72, 15.04], [-1.84, 2.22, 16.34], [1.82, 7.27, 16.75], [-0.14, 4.87, 17.19], [-0.01, 2.38, 18.56], [3.53, 7.67, 18.92], [-1.82, 5.57, 19.26], [-11.24, 8.6, 31.46], [2.57, 4.03, 31.22], [-9.4, 9.51, 29.39], [0.73, 3.12, 29.39], [-11.25, 8.6, 27.33], [2.57, 4.03, 27.33], [-9.4, 9.51, 25.31], [0.72, 3.09, 25.32], [-11.23, 8.64, 23.25], [2.54, 4.02, 23.32], [-9.31, 9.34, 21.04], [0.82, 3.1, 21.16], [-0.19, 4.94, 31.46], [0.73, 7.68, 31.22], [1.65, 5.86, 29.39], [-1.11, 6.77, 29.39], [-0.19, 4.94, 27.33], [0.73, 7.69, 27.33], [1.65, 5.85, 25.31], [-1.11, 6.77, 25.33], [-0.21, 4.9, 23.31], [0.7, 7.71, 23.35], [1.56, 5.98, 21.44], [-1.11, 6.87, 21.37], [3.49, 6.77, 31.46], [-1.11, 2.2, 31.22], [-0.19, 0.38, 29.39], [2.57, 8.6, 29.39], [3.49, 6.77, 27.33], [-1.11, 2.2, 27.33], [-0.17, 0.36, 25.29], [2.59, 8.58, 25.33], [3.51, 6.79, 23.29], [-1.1, 2.15, 23.24], [-0.23, 0.44, 21.1], [2.49, 8.63, 21.17], [-5.72, 6.77, 31.46], [-4.8, 9.51, 31.22], [-3.87, 7.68, 29.39], [-6.64, 8.6, 29.39], [-5.72, 6.77, 27.33], [-4.8, 9.51, 27.33], [-3.87, 7.7, 25.32], [-6.64, 8.62, 25.32], [-5.73, 6.79, 23.36], [-4.79, 9.53, 23.28], [-3.86, 7.67, 21.39], [-6.53, 8.62, 21.2], [-2.03, 8.6, 31.46], [-6.64, 4.03, 31.22], [-0.19, 9.51, 29.39], [-2.95, 10.43, 29.39], [-2.04, 8.6, 27.33], [-6.64, 4.03, 27.33], [-0.19, 9.52, 25.35], [-2.97, 10.44, 25.33], [-2.02, 8.68, 23.32], [-6.65, 4.03, 23.31], [-0.21, 9.53, 21.2], [-2.95, 10.39, 21.17], [-3.87, 3.12, 31.46], [-2.95, 5.86, 31.22], [-2.03, 4.03, 29.39], [-4.79, 4.94, 29.39], [-3.88, 3.12, 27.33], [-2.96, 5.86, 27.33], [-2.02, 4.01, 25.33], [-4.8, 4.94, 25.33], [-3.87, 3.06, 23.35], [-2.94, 5.85, 23.38], [-1.99, 3.93, 21.33], [-4.72, 4.93, 21.48], [-7.56, 10.43, 31.46], [-6.64, 13.17, 31.22], [-5.72, 11.34, 29.39], [-8.48, 12.25, 29.39], [-7.56, 10.42, 27.33], [-6.64, 13.17, 27.33], [-5.73, 11.35, 25.29], [-8.48, 12.25, 25.29], [-7.57, 10.41, 23.25], [-6.64, 13.17, 23.23], [-5.77, 11.33, 21.16], [-8.69, 12.12, 21.32], [-3.87, 12.25, 31.46], [-8.48, 7.68, 31.22], [-7.56, 5.86, 29.39], [-10.32, 6.77, 29.39], [-3.88, 12.25, 27.33], [-8.48, 7.69, 27.33], [-7.58, 5.87, 25.32], [-10.33, 6.77, 25.28], [-3.87, 12.2, 23.28], [-8.47, 7.7, 23.27], [-7.47, 5.92, 21.32], [-10.27, 6.76, 21.33]], "largest_force_eV_per_A": 0.065}, "run_times": ["structure search with the learned potential PET-MAD and D3 (186 atoms): 273 s on 16 vCPUs (AMD EPYC).", "r²SCAN+rVV10 relaxation of a slab in our DFT code, 5 runs (90 to 186 atoms): 91 to 2,906 s each on 16 vCPUs (Intel Xeon).", "r²SCAN+rVV10 single point of a slab in our DFT code, 5 runs (90 to 186 atoms): 78 to 986 s each on 16 vCPUs (Intel Xeon)."]}